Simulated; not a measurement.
{"material": "F-43m ZnS(110) on Pnma GeSe(001)", "family": "junctions of semiconductors and insulators", "design": {"substrate": "GeSe", "film": "ZnS", "fit": 1}, "method": "One abrupt interface between two stoichiometric slabs in vacuum, at 0 K, with the film strained to the substrate. Indices are on the axes of each space group's standard setting. Each crystal was relaxed beforehand in r²SCAN+rVV10 in VASP. The learned potential PET-MAD ranked its faces and endings, and with D3 chose the arrangement, and but for magnetic metals and some other magnets set the film's thinning and inner displacements and each slab's far face, which DFT holds as they are. r²SCAN+rVV10 in our DFT code (PAW, 480 eV, dipole correction) relaxed up to 6 Å on each side of the interface, and the same atoms of each slab alone, for up to three pairs of endings. The values are those of the pair with the highest work of separation less the cost of its two cuts, which is the potential's less what the bare slabs gain in DFT. Band edges are those of the unstrained bulk crystals in HSE06, plus any spin–orbit shift from r²SCAN in VASP, lined up by the atoms' potentials in each slab's middle, and followed to the interface along any field there.", "check_against_measurements": {"summary": "The valence offsets were compared with published measurements on 103 pairs, whatever face was measured, and the conduction offsets on 40, many of them derived from measured gaps. They were 0.91 and 0.93 eV off (root mean square). Half of the valence offsets were within 0.38 eV, but 19 missed by over 1 eV, and the worst by 3.9 eV. Sorted afterwards, those with a face that is said to be made neutral by a partly filled plane, or with a warning of a field, did no better than predicting no change, and those with a gap of over 6 eV were about 1.2 eV off. The work and the dipole are unchecked. About a fifth of the library was added after this comparison: most of its magnets, ordered alloys and semimetals, every crystal of over 24 atoms, and those with Pr, Nd or a noble gas.", "properties": {"valence offset": {"bar": "missed, with a mean error in a change of 0.92 eV, against a bar of 0.35 and 1.76 for predicting no change", "least_change_taken_as_resolved": "0.95 eV"}, "conduction offset": {"bar": "missed, with a mean error in a change of 0.70 eV, against a bar of 0.35 and 1.42 for predicting no change", "least_change_taken_as_resolved": "0.95 eV"}}}, "known_limit": "Our DFT code often warns that a k-mesh, which is shifted off Γ, lacks the crystal's symmetry. For 107 bulk crystals with that warning, the HSE06 gaps were within 0.1 eV of VASP's. Its effect on the slabs is untested.", "warnings": ["Nothing tests how far the two crystals would react in time, or whether this interface could be grown. Other faces, endings or oxygen contents can give very different values."], "caution": "Some of these results are doubtful; see the notes after them.", "substrate": {"formula": "GeSe", "space_group": "Pnma", "lattice_lengths_A": [10.904, 3.785, 4.571], "face": "(001)", "cells_in_the_ending": 1, "outer_planes_before_relaxing": "Ge, Se₂ at 1.8 Å, Ge at 2.3 Å", "on_the_relaxed_bare_face": "each element's outermost atom lies at a depth of 0.0 Å for Ge and 1.2 Å for Se", "hse06_gap_eV": 1.33, "r2scan_rvv10_gap_without_spin_orbit_coupling_eV": 1.04, "spin_orbit_coupling_included": true, "bare_ionisation_energy_eV": 4.86, "bare_electron_affinity_eV": 3.53}, "film": {"formula": "ZnS", "space_group": "F-43m", "lattice_lengths_A": [5.37, 5.37, 5.37], "face": "(110)", "cells_in_the_ending": 1, "outer_planes_before_relaxing": "ZnS, ZnS at 1.9 Å", "on_the_relaxed_bare_face": "each element's outermost atom lies at a depth of 0.0 Å for S and 0.6 Å for Zn", "note": "The lattice lengths are the unstrained crystal's, and the bare levels the strained film's.", "hse06_gap_eV": 3.4, "r2scan_rvv10_gap_without_spin_orbit_coupling_eV": 2.7, "spin_orbit_coupling_included": true, "bare_ionisation_energy_eV": 6.79, "bare_electron_affinity_eV": 3.38}, "fit": "2 cells of ZnS(110) on 1 of GeSe(001), with [1-10] along [010], in 41.3 Å² and 80 atoms; the film is strained by +1.5% and −0.3% in the plane and −0.5% along its normal", "values": {"valence_offset_eV": -1.22, "conduction_offset_eV": 0.85, "work_of_separation_J_per_m2": 0.39, "shortest_distance_across_A": 2.67, "interface_dipole_eV": 0.7, "alignment": "straddling (type I), with the lower conduction edge in GeSe and the higher valence edge in GeSe"}, "standard_errors": {}, "definitions": {"valence_offset_eV": "The film's valence edge less the substrate's.", "conduction_offset_eV": "The film's conduction edge less the substrate's.", "work_of_separation_J_per_m2": "The energy to part the interface into two relaxed slabs, with the film still strained.", "shortest_distance_across_A": "The shortest distance between an atom of the substrate and one of the film.", "interface_dipole_eV": "How far joining raises the film's levels against the substrate's, from where a common vacuum level puts them."}, "search": ["the learned potential PET-MAD, with D3's dispersion, relaxed 32 placings, and has a work of separation of 0.39 J/m² for this one", "GeSe ends, before relaxing and in one cell of its face, in Ge, Se₂ at 1.8 Å, Ge at 2.3 Å", "ZnS ends, before relaxing and in one cell of its face, in ZnS, ZnS at 1.9 Å"], "other_endings": [], "bonding": "shortest distance across 2.67 Å (Zn–Ge, the film's atom first); contacts within 1.17 times their covalent radii and 0.7 Å of both atoms' shortest: Zn–Ge 2.4 per nm² at 2.67 Å", "structure": {"cell_A": [[3.785, 0.0, 0.0], [0.0, 10.904, 0.0], [0.0, 0.0, 56.0]], "symbols": "Ge Se Se Ge Ge Se Se Ge Ge Se Se Ge Ge Se Se Ge Ge Se Se Ge Ge Se Se Ge Ge Se Se Ge Ge Se Se Ge Ge Se Se Ge Ge Se Se Ge Zn S Zn S Zn S Zn S Zn S Zn S Zn S Zn S Zn S Zn S Zn S Zn S Zn S Zn S Zn S Zn S Zn S Zn S Zn S Zn S", "substrate_atoms": 40, "positions_from_the_learned_potential_A": [[2.84, 0.51, 6.92], [0.95, 1.53, 8.28], [2.84, 9.2, 8.2], [0.94, 4.1, 8.75], [0.94, 9.58, 9.88], [2.84, 3.81, 10.42], [0.95, 7.09, 10.5], [2.84, 1.29, 11.07], [2.84, 6.82, 12.19], [0.95, 1.61, 12.75], [2.84, 9.29, 12.86], [0.95, 4.11, 13.34], [0.95, 9.56, 14.56], [2.84, 3.84, 15.04], [0.95, 7.06, 15.14], [2.84, 1.34, 15.62], [2.84, 6.8, 16.85], [0.95, 1.61, 17.33], [2.84, 9.29, 17.43], [0.95, 4.11, 17.91], [0.95, 9.56, 19.13], [2.84, 3.84, 19.61], [0.95, 7.06, 19.71], [2.84, 1.34, 20.19], [2.84, 6.8, 21.42], [0.95, 1.61, 21.9], [2.84, 9.29, 22.0], [0.95, 4.11, 22.48], [0.95, 9.56, 23.7], [2.84, 3.84, 24.18], [0.95, 7.07, 24.24], [2.84, 1.36, 24.88], [2.84, 6.76, 25.93], [0.95, 1.61, 26.59], [2.84, 9.27, 26.63], [0.95, 4.13, 27.1], [0.94, 9.53, 28.33], [2.84, 3.78, 28.82], [0.95, 6.95, 28.61], [2.84, 6.01, 29.97], [0.95, 5.0, 48.52], [2.84, 6.07, 49.08], [2.84, 1.9, 47.16], [0.95, 3.26, 47.06], [0.95, 4.63, 45.16], [2.84, 6.0, 45.21], [2.84, 7.35, 43.3], [0.95, 3.26, 43.3], [0.95, 4.62, 41.41], [2.84, 5.99, 41.41], [2.84, 1.9, 39.53], [0.95, 3.26, 39.53], [0.95, 4.62, 37.64], [2.84, 5.99, 37.64], [2.84, 1.88, 35.76], [0.95, 3.25, 35.75], [0.95, 4.65, 33.86], [2.84, 5.99, 33.92], [2.84, 2.3, 32.43], [0.94, 3.39, 31.9], [0.95, 10.46, 48.52], [2.84, 0.62, 49.08], [2.84, 7.35, 47.16], [0.95, 8.71, 47.06], [0.95, 10.08, 45.16], [2.84, 0.55, 45.21], [2.84, 1.9, 43.3], [0.95, 8.71, 43.3], [0.95, 10.07, 41.41], [2.84, 0.53, 41.41], [2.84, 7.35, 39.53], [0.95, 8.71, 39.53], [0.95, 10.07, 37.64], [2.84, 0.53, 37.64], [2.84, 7.38, 35.78], [0.95, 8.74, 35.73], [0.95, 10.03, 33.75], [2.84, 0.52, 33.84], [2.84, 7.49, 32.17], [0.95, 8.73, 31.85]], "relaxed_positions_A": [[2.84, 0.51, 6.92], [0.95, 1.53, 8.28], [2.84, 9.2, 8.2], [0.94, 4.1, 8.75], [0.94, 9.58, 9.88], [2.84, 3.81, 10.42], [0.95, 7.09, 10.5], [2.84, 1.29, 11.07], [2.84, 6.82, 12.19], [0.95, 1.61, 12.75], [2.84, 9.29, 12.86], [0.95, 4.11, 13.34], [0.95, 9.56, 14.56], [2.84, 3.84, 15.04], [0.95, 7.06, 15.14], [2.84, 1.34, 15.62], [2.84, 6.8, 16.85], [0.95, 1.61, 17.33], [2.84, 9.29, 17.43], [0.95, 4.11, 17.91], [0.95, 9.56, 19.13], [2.84, 3.84, 19.61], [0.95, 7.06, 19.71], [2.84, 1.34, 20.19], [2.84, 6.8, 21.42], [0.95, 1.61, 21.9], [2.84, 9.29, 22.0], [0.95, 4.11, 22.48], [0.95, 9.56, 23.7], [2.84, 3.84, 24.18], [0.95, 7.07, 24.25], [2.84, 1.36, 24.88], [2.84, 6.75, 25.94], [0.95, 1.64, 26.59], [2.84, 9.28, 26.6], [0.95, 4.15, 27.09], [0.95, 9.52, 28.32], [2.84, 3.78, 28.81], [0.95, 6.93, 28.58], [2.84, 6.01, 29.97], [0.94, 5.0, 48.52], [2.84, 6.07, 49.08], [2.84, 1.89, 47.16], [0.95, 3.26, 47.07], [0.95, 4.63, 45.17], [2.84, 6.0, 45.22], [2.84, 7.35, 43.31], [0.95, 3.26, 43.31], [0.95, 4.62, 41.42], [2.84, 5.98, 41.42], [2.84, 1.89, 39.53], [0.95, 3.26, 39.53], [0.95, 4.62, 37.64], [2.84, 5.98, 37.64], [2.84, 1.88, 35.76], [0.95, 3.25, 35.75], [0.95, 4.64, 33.86], [2.84, 5.99, 33.93], [2.84, 2.3, 32.42], [0.95, 3.4, 31.89], [0.94, 10.45, 48.52], [2.84, 0.62, 49.08], [2.84, 7.35, 47.16], [0.95, 8.71, 47.07], [0.95, 10.08, 45.17], [2.84, 0.55, 45.22], [2.84, 1.89, 43.31], [0.95, 8.71, 43.31], [0.95, 10.07, 41.42], [2.84, 0.53, 41.42], [2.84, 7.35, 39.53], [0.95, 8.71, 39.53], [0.95, 10.07, 37.64], [2.84, 0.53, 37.64], [2.84, 7.39, 35.79], [0.95, 8.74, 35.73], [0.95, 10.03, 33.75], [2.84, 0.52, 33.84], [2.84, 7.49, 32.19], [0.95, 8.73, 31.85]], "largest_force_eV_per_A": 0.035}, "notes_on_the_results": {"warnings": ["The calculated cell of GeSe differs in shape from its measured one by over 5%, so the fit and the strains may not be the real crystal's."]}, "run_times": ["structure search with the learned potential PET-MAD and D3 (80 atoms): 180 s on 16 vCPUs (AMD EPYC).", "r²SCAN+rVV10 potentials and edges of a bulk crystal in our DFT code, 2 runs (2 to 8 atoms): 4 to 7 s each on 16 vCPUs (AMD EPYC).", "HSE06 band edges of a bulk crystal in our DFT code, 2 runs (2 to 8 atoms): 9 to 10 s each on 16 vCPUs (AMD EPYC, Intel Xeon).", "r²SCAN+rVV10 relaxation of a slab in our DFT code, 3 runs (40 to 80 atoms): 18 to 113 s each on 16 vCPUs (AMD EPYC, Intel Xeon).", "r²SCAN+rVV10 single point of a slab in our DFT code, 3 runs (40 to 80 atoms): 12 to 83 s each on 16 vCPUs (AMD EPYC)."]}